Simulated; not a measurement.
{"material": "amorphous SiO₂/largely crystalline HfO₂ with an oxide layer of 75% Na and 25% Ga", "family": "dipole layers between amorphous silica and largely crystalline hafnia", "design": {"dopant": "Ga", "codopant": "Na", "share": 75}, "added_cations_1e14_per_cm2": {"Ga": 1.81, "Na": 5.44}, "method": "Learned potentials made this structure. NEP89 quenched the two films, and PET-MAD relaxed them, and then, with every mass set to 25 u, melted the middle of the stack at 5000 K, held it at 3200 K for 4.5 ps, cooled it to 1400 K in 9 ps and then to 100 K, and relaxed it. r²SCAN at 500 eV (PAW, Γ point, dipole correction) then relaxed it for up to 12 steps, towards 0.12 eV/Å. Atoms tagged 0 stayed where the potentials put them, and those tagged 2 moved as one body. The undoped stacks' and crystalline oxides' values were calculated beforehand in the DFT code, with the same PAW files. A threshold shift is the vacuum step of a blank, which is the same stack with a layer of HfO₂, less this stack's.", "check_against_measurements": "This method missed its check: for six elements, differences between mean shifts were 0.32 V off, where 0.25 was allowed and predicting no change gives 0.44. That supports a large change's direction, and not its size. The other quantities are unchecked. No measured shift was compared for Ga. No measured shift was compared for Na.", "limits": "There is no silicon channel, gate metal or fixed charge, and the layer was put at the interface by hand. The potentials have no explicit long-range electrostatics. PET-MAD's energies favour large dipoles more than r²SCAN's do, so it probably exaggerates differences between layers. The slab's free faces can set its gap. The melt's height is fixed by an assumed volume for each oxide, which the added thickness mostly repeats.", "note": "This is one small glass. Its step scatters from glass to glass by 0.6 to 1.2 V, depending on the layer, so only the mean of many is a prediction. A state's shares are as the DFT code divides it among the atoms, and another division would give other shares.", "zero_of_the_shifts": "The blank only adds HfO₂ to HfO₂, which should shift nothing, yet its vacuum step lies 0.26 ± 0.05 V from that of the stack with no layer, for an unknown cause. So the zero of these shifts is unsure by about that much, and those from the blank were mostly more negative than the measured ones.", "threshold_shift_of_all_cells_V": {"mean": -1.174, "standard_error": 0.081, "cells": 125, "mean_from_the_stack_with_no_layer": -0.91}, "r2SCAN": {"vacuum_step_hafnia_less_silica_eV": -0.07, "slab_gap_eV": 3.822, "highest_filled_state_shares": {"Si": 0.0, "O": 0.95, "Hf": 0.05, "Na": 0.01, "Ga": 0.0}, "lowest_empty_state_shares": {"Si": 0.15, "O": 0.63, "Hf": 0.08, "Na": 0.1, "Ga": 0.04}, "threshold_shift_V": -1.714, "largest_force_left_eV_per_angstrom": 0.094, "dopants": {"Ga": {"effective_coordination_number": 3.96, "oxygen_bond_angstrom": 1.837, "share_of_its_oxygens_on_Si": 0.38, "share_of_its_oxygens_on_Hf": 0.62}, "Na": {"effective_coordination_number": 4.61, "oxygen_bond_angstrom": 2.395, "share_of_its_oxygens_on_Si": 0.48, "share_of_its_oxygens_on_Hf": 0.6}}, "Si_O_Si_bridges": 43, "oxygens_on_one_Si": 10, "O_O_bonds": 0}, "structure_from_the_learned_potentials": {"cell_angstrom": [10.5, 10.5, 28.0], "elements": "Si Si Si O O Si O Si O O O O O Si O Si O Si O O O Si O O Si O O O O O Si Si Si O Si Si O Si O O O O Si O Si O O O O O Si Si O O O Si Si O O O Si O O Si O O O O O O O O O O Hf O Hf Hf Hf O O Hf O O O O O O Hf Hf O Hf Hf O O Hf Hf O O Hf Hf Hf O O O Hf O Hf O Hf Hf O O O O O Hf O O Hf O O O O O O O O O O Hf O O O O O Hf O O Hf O O O Hf O Na Ga O O Na Na O O Ga Na O Na Na", "tags": "01111111100001010101110111110010001100111110011111000000000100001001011121112222112112211221212212122121211122121112112211112121121122212122222111111111111111", "positions_angstrom": [[6.223, 4.49, 6.534], [6.236, 4.278, 9.626], [8.452, 2.451, 10.553], [3.525, 0.422, 12.763], [0.526, 6.609, 14.326], [1.026, 5.61, 10.798], [0.763, 5.168, 9.278], [10.164, 5.488, 13.553], [10.376, 5.442, 11.936], [4.187, 0.811, 5.883], [7.568, 8.087, 5.985], [6.368, 3.982, 8.062], [7.666, 4.291, 5.786], [4.873, 6.993, 12.444], [9.73, 7.758, 7.466], [4.552, 1.414, 12.038], [4.166, 2.169, 8.077], [9.665, 2.916, 15.051], [9.373, 4.705, 7.72], [8.87, 1.776, 11.943], [5.891, 1.455, 12.908], [2.795, 9.466, 12.786], [4.89, 8.663, 6.338], [0.059, 3.98, 14.095], [8.488, 9.127, 11.342], [6.936, 5.693, 9.81], [7.938, 7.713, 10.794], [7.311, 10.19, 10.783], [3.679, 10.112, 8.177], [10.27, 10.38, 7.194], [7.484, 0.151, 9.23], [9.988, 9.17, 8.207], [6.169, 7.696, 6.794], [6.127, 0.39, 8.358], [6.643, 7.252, 9.936], [3.728, 4.325, 11.426], [9.416, 6.224, 5.436], [9.2, 7.764, 5.931], [9.759, 3.341, 10.114], [2.127, 4.472, 11.22], [8.076, 3.298, 14.882], [10.092, 9.15, 10.983], [1.067, 8.712, 10.442], [8.571, 9.499, 8.884], [10.389, 3.931, 8.733], [5.366, 7.429, 10.943], [8.308, 1.528, 9.232], [7.05, 3.278, 10.616], [1.439, 7.151, 10.734], [8.464, 9.416, 12.914], [9.216, 4.729, 6.09], [3.746, 9.859, 6.556], [6.428, 7.874, 8.417], [5.076, 3.48, 5.928], [2.205, 9.547, 6.016], [0.645, 10.102, 5.86], [0.906, 2.618, 6.191], [0.977, 9.071, 8.828], [0.717, 1.18, 5.388], [4.681, 4.325, 10.128], [3.995, 2.358, 6.457], [5.842, 6.102, 6.495], [2.51, 2.918, 6.065], [4.596, 0.791, 8.84], [4.607, 1.046, 10.436], [0.59, 2.769, 7.811], [10.373, 3.712, 5.514], [2.223, 9.485, 11.227], [10.183, 8.895, 5.165], [5.984, 6.614, 13.563], [3.831, 2.909, 12.202], [4.024, 5.596, 12.374], [9.826, 4.802, 21.013], [6.037, 8.895, 17.055], [6.849, 5.021, 14.653], [4.654, 3.317, 18.347], [1.077, 0.666, 21.306], [6.326, 8.575, 22.403], [2.822, 3.328, 22.405], [6.326, 10.049, 21.013], [0.2, 8.442, 16.924], [9.802, 1.999, 18.512], [6.325, 2.076, 20.82], [10.211, 3.04, 16.583], [2.83, 1.034, 17.208], [4.574, 2.032, 22.778], [1.076, 2.037, 22.778], [0.714, 0.678, 19.201], [6.338, 2.242, 18.754], [9.825, 3.33, 22.405], [2.827, 10.052, 21.019], [10.219, 9.339, 18.726], [6.322, 3.327, 22.404], [4.666, 6.31, 18.995], [1.076, 7.285, 22.778], [9.829, 8.579, 22.407], [3.02, 2.236, 18.706], [2.826, 2.079, 20.82], [4.693, 0.232, 15.358], [4.575, 0.665, 21.304], [4.573, 5.913, 21.298], [7.758, 10.008, 16.862], [6.329, 7.325, 20.816], [7.681, 6.182, 19.162], [8.071, 2.032, 22.776], [4.304, 10.069, 17.306], [5.38, 3.648, 14.907], [0.946, 4.811, 17.505], [8.076, 7.282, 22.772], [1.075, 5.918, 21.302], [6.227, 7.71, 18.781], [1.072, 4.479, 22.831], [8.046, 3.392, 18.334], [9.636, 5.712, 16.95], [1.459, 5.991, 18.985], [4.574, 4.473, 22.826], [9.701, 7.331, 15.731], [1.159, 3.19, 18.665], [9.832, 2.081, 20.821], [2.826, 8.577, 22.405], [6.816, 5.647, 16.476], [6.401, 1.184, 17.058], [1.391, 8.675, 19.309], [8.066, 0.997, 19.223], [8.074, 4.474, 22.827], [8.182, 8.812, 18.514], [9.828, 10.051, 21.018], [7.579, 0.502, 14.896], [2.43, 5.044, 16.35], [6.325, 4.799, 21.013], [2.899, 7.57, 18.734], [1.75, 9.324, 13.932], [4.577, 7.28, 22.772], [2.824, 7.328, 20.818], [9.836, 7.331, 20.819], [9.608, 0.372, 17.271], [8.074, 5.914, 21.3], [3.142, 8.502, 16.939], [2.822, 4.801, 21.016], [8.075, 0.663, 21.305], [4.578, 9.722, 22.83], [8.074, 9.723, 22.83], [1.078, 9.727, 22.835], [5.945, 1.649, 14.973], [8.663, 5.85, 14.039], [0.57, 2.595, 12.182], [8.054, 5.13, 17.778], [8.218, 8.535, 15.579], [4.535, 8.84, 19.09], [4.603, 5.069, 17.084], [6.387, 8.89, 14.254], [4.631, 0.906, 19.16], [10.085, 1.489, 14.369], [8.7, 0.651, 13.447], [1.148, 10.487, 15.78], [3.956, 8.238, 12.965], [2.494, 7.492, 15.059], [3.069, 3.715, 14.668]]}, "structure_after_r2SCAN": {"cell_angstrom": [10.5, 10.5, 28.0], "elements": "Si Si Si O O Si O Si O O O O O Si O Si O Si O O O Si O O Si O O O O O Si Si Si O Si Si O Si O O O O Si O Si O O O O O Si Si O O O Si Si O O O Si O O Si O O O O O O O O O O Hf O Hf Hf Hf O O Hf O O O O O O Hf Hf O Hf Hf O O Hf Hf O O Hf Hf Hf O O O Hf O Hf O Hf Hf O O O O O Hf O O Hf O O O O O O O O O O Hf O O O O O Hf O O Hf O O O Hf O Na Ga O O Na Na O O Ga Na O Na Na", "tags": "01111111100001010101110111110010001100111110011111000000000100001001011121112222112112211221212212122121211122121112112211112121121122212122222111111111111111", "positions_angstrom": [[6.223, 4.49, 6.534], [6.238, 4.289, 9.628], [8.488, 2.471, 10.516], [3.629, 0.379, 12.765], [0.724, 6.898, 14.017], [1.109, 5.704, 10.657], [0.851, 5.151, 9.171], [10.261, 5.816, 13.333], [10.384, 5.708, 11.703], [4.187, 0.811, 5.883], [7.568, 8.087, 5.985], [6.368, 3.982, 8.062], [7.666, 4.291, 5.786], [4.785, 7.106, 12.405], [9.73, 7.758, 7.466], [4.542, 1.461, 12.02], [4.166, 2.169, 8.077], [9.815, 3.278, 14.873], [9.373, 4.705, 7.72], [8.983, 1.804, 11.868], [5.932, 1.684, 12.758], [2.688, 9.561, 12.781], [4.89, 8.663, 6.338], [0.157, 4.304, 13.858], [8.491, 9.142, 11.365], [6.866, 5.731, 9.851], [7.79, 7.77, 10.887], [7.358, 10.252, 10.792], [3.679, 10.112, 8.177], [10.27, 10.38, 7.194], [7.501, 0.174, 9.227], [9.988, 9.17, 8.207], [6.169, 7.696, 6.794], [6.127, 0.39, 8.358], [6.559, 7.291, 9.958], [3.74, 4.346, 11.422], [9.416, 6.224, 5.436], [9.2, 7.764, 5.931], [9.774, 3.396, 10.11], [2.157, 4.579, 11.199], [8.214, 3.628, 14.71], [10.062, 8.931, 10.926], [1.084, 8.706, 10.418], [8.571, 9.499, 8.884], [10.389, 3.931, 8.733], [5.218, 7.507, 10.873], [8.334, 1.55, 9.188], [7.095, 3.301, 10.581], [1.677, 7.198, 10.567], [8.635, 9.544, 12.908], [9.216, 4.729, 6.09], [3.746, 9.859, 6.556], [6.428, 7.874, 8.417], [5.076, 3.48, 5.928], [2.205, 9.547, 6.016], [0.645, 10.102, 5.86], [0.906, 2.618, 6.191], [0.977, 9.071, 8.828], [0.717, 1.18, 5.388], [4.684, 4.288, 10.121], [3.995, 2.358, 6.457], [5.842, 6.102, 6.495], [2.51, 2.918, 6.065], [4.596, 0.791, 8.84], [4.575, 1.057, 10.423], [0.59, 2.769, 7.811], [10.373, 3.712, 5.514], [2.086, 9.629, 11.247], [10.183, 8.895, 5.165], [5.965, 6.946, 13.498], [3.713, 2.908, 12.169], [4.131, 5.588, 12.387], [10.096, 5.44, 20.809], [6.278, 9.443, 16.852], [7.023, 5.409, 14.485], [4.922, 3.928, 18.129], [1.347, 1.305, 21.102], [6.596, 9.214, 22.199], [3.092, 3.967, 22.202], [6.596, 10.688, 20.81], [0.51, 8.928, 16.812], [10.064, 2.568, 18.296], [6.595, 2.715, 20.617], [10.398, 3.53, 16.373], [3.089, 1.641, 17.033], [4.844, 2.67, 22.574], [1.346, 2.676, 22.574], [0.972, 1.277, 19.005], [6.611, 2.862, 18.544], [10.095, 3.969, 22.202], [3.097, 10.69, 20.816], [10.478, 9.899, 18.605], [6.592, 3.966, 22.201], [4.906, 6.92, 18.817], [1.346, 7.924, 22.575], [10.099, 9.218, 22.203], [3.293, 2.859, 18.509], [3.096, 2.718, 20.616], [4.886, 0.743, 15.213], [4.845, 1.304, 21.101], [4.843, 6.552, 21.095], [8.003, 10.562, 16.756], [6.599, 7.964, 20.612], [7.952, 6.786, 18.93], [8.341, 2.671, 22.573], [4.554, 10.672, 17.162], [5.553, 4.052, 14.674], [1.165, 5.426, 17.315], [8.346, 7.921, 22.568], [1.345, 6.557, 21.099], [6.492, 8.308, 18.6], [1.342, 5.118, 22.628], [8.313, 4.01, 18.124], [9.887, 6.311, 16.652], [1.689, 6.609, 18.775], [4.844, 5.112, 22.623], [10.106, 7.963, 15.452], [1.421, 3.796, 18.425], [10.102, 2.72, 20.618], [3.096, 9.216, 22.201], [6.998, 6.09, 16.275], [6.645, 1.737, 16.874], [1.678, 9.31, 19.158], [8.319, 1.612, 19.008], [8.344, 5.113, 22.624], [8.392, 9.423, 18.431], [10.098, 10.69, 20.815], [7.743, 0.837, 14.756], [2.654, 5.681, 16.173], [6.595, 5.437, 20.809], [3.151, 8.183, 18.545], [1.63, 9.54, 13.945], [4.847, 7.919, 22.568], [3.094, 7.967, 20.615], [10.106, 7.97, 20.616], [9.875, 0.875, 17.109], [8.344, 6.552, 21.097], [3.384, 9.109, 16.75], [3.092, 5.44, 20.813], [8.345, 1.302, 21.102], [4.848, 10.36, 22.626], [8.344, 10.362, 22.627], [1.348, 10.366, 22.632], [6.171, 2.092, 14.767], [8.768, 6.216, 13.781], [0.696, 2.73, 12.165], [8.319, 5.744, 17.532], [8.523, 8.996, 15.551], [4.793, 9.454, 18.911], [4.822, 5.693, 16.921], [6.498, 9.153, 14.413], [4.897, 1.534, 18.967], [10.258, 1.818, 14.258], [8.945, 0.788, 13.412], [1.488, 10.946, 15.751], [3.706, 8.217, 12.913], [2.712, 7.762, 15.045], [3.279, 4.271, 14.524]]}, "run_times": ["melt and quench of 2 cells with the learned potential PET-MAD, 64 runs (158 atoms): 2,685 to 6,241 s each on 4 vCPUs (AMD EPYC, Intel Xeon).", "r²SCAN relaxation, 125 runs (158 atoms): 138 to 780 s each on 16 vCPUs (AMD EPYC, Intel Xeon).", "HSE06 single point, 4 runs (158 atoms): 514 to 1,085 s each on 16 vCPUs (AMD EPYC, Intel Xeon)."]}